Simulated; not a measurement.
{"formula": "LiLa4NiO8", "space_group": "Cmmm", "property": "dielectric response", "method": {"name": "r²SCAN+U (U = 2.4 eV on Ni) finite displacements for the vibrations and the Born charges, by forces and Berry phases, and HSE06 perturbation theory for the electronic permittivity, at 0 K, in its magnetic order and averaged over that order's domains", "program": "dft", "known_error": "In our tests of this method on magnetic insulators in which HSE06 gave a value, most of them with a U, the electronic permittivity was typically 5% from the measured one (12 crystals, whose mean errors reached 10%), and the static one typically 7% (15, many measured at room temperature, whose mean errors reached 21%)."}, "notes": ["Perturbation theory here doesn't take r²SCAN with spin, so the electronic permittivity is HSE06's, on the same structure.", "The indices and the reflectance, at normal incidence, hold well below the gap and above the vibrations, and the polarisability is by Clausius and Mossotti's relation. A single permittivity is a mean over directions, and the single index and the reflectance follow from the mean electronic permittivity. The principal indices are listed lowest first, and the birefringence is their spread.", "Tensors have x along a and y in the plane of a and b, and a Born tensor is that of the atom at its site's listed position, with a row for each direction of the field. An element's sites are numbered in the structure's order.", "The listed frequencies are harmonic, at Γ and transverse, with each degenerate set given once. Stability away from Γ wasn't calculated.", "The remaining notes are on the crystal's structure and ground state.", "In our tests on oxides, the gap in r²SCAN with a U missed measured ones by 0.5 eV on average, and was about as often too wide as too narrow.", "r²SCAN+U can choose the wrong magnetic order, or give one to a crystal that really has none."], "caution": "Some of these results are doubtful; see the notes after them.", "values": {"static_permittivity": 35.2, "electronic_permittivity": 4.7, "ionic_permittivity": 30.5, "refractive_index": 2.17, "principal_refractive_indices": [2.139, 2.149, 2.218], "birefringence": 0.079, "reflectance_below_the_gap": 0.136, "electronic_polarisability_Å3_per_formula_unit": 24.0, "static_permittivity_tensor": [[38.2, 0, 0], [0, 29.5, 0], [0, 0, 37.8]], "electronic_permittivity_tensor": [[4.62, 0, 0], [0, 4.92, 0], [0, 0, 4.57]], "born_charges_e": [{"site": "Li", "mean": 1.36, "tensor": [[1.5, 0, 0], [0, 1.07, 0], [0, 0, 1.51]]}, {"site": "La1", "mean": 4.09, "tensor": [[3.47, 0, 0], [0, 4.61, 0], [0, 0, 4.2]]}, {"site": "La2", "mean": 4.19, "tensor": [[4.32, 0, 0], [0, 4.72, 0], [0, 0, 3.53]]}, {"site": "Ni", "mean": 1.88, "tensor": [[1.8, 0, 0], [0, 2.13, 0], [0, 0, 1.71]]}, {"site": "O1", "mean": -2.7, "tensor": [[-2.62, 0, 0], [0, -2.9, 0], [0, 0, -2.59]]}, {"site": "O2", "mean": -2.65, "tensor": [[-2.3, 0, 0], [0, -3.34, 0], [0, 0, -2.31]]}, {"site": "O3", "mean": -2.28, "tensor": [[-2.26, 0, -0.03], [0, -2.35, 0], [-0.01, 0, -2.22]]}], "infrared_active_frequencies_cm-1": [100, 107, 126, 151, 157, 180, 184, 193, 227, 239, 266, 307, 399, 428, 432, 519, 524, 528, 677, 681], "permittivity_that_each_adds": [4.58, 5.86, 0.02, 5.85, 4.67, 0.11, 0.21, 4.63, 0.03, 0.02, 3.39, 0.0, 0.04, 0.34, 0.34, 0.01, 0.06, 0.06, 0.13, 0.12], "other_optical_frequencies_cm-1": [24, 87, 102, 116, 157, 161, 187, 230, 231, 234, 261, 299, 314, 336, 361, 409, 521, 543, 694], "highest_polar_longitudinal_frequency_cm-1": 725}, "structure": {"cell": {"a": 5.312, "b": 12.866, "c": 5.315}, "sites": [["Li", "2a", 0, 0, 0], ["La", "4i", 0, 0.3628, 0], ["La", "4j", 0, 0.1364, 0.5], ["Ni", "2c", 0.5, 0, 0.5], ["O", "4i", 0, 0.1799, 0], ["O", "4j", 0, 0.3244, 0.5], ["O", "8o", 0.2543, 0, 0.2565]], "relaxed_in": "r²SCAN+U (U = 2.4 eV on Ni)", "starting_structure": "a calculated one from the Materials Project"}, "ground_state": {"method": "r²SCAN+U", "program": "dft", "energy_above_hull_meV_per_atom": 0, "magnetic_order": "antiferromagnetic"}, "notes_on_the_results": {"notes": ["Of the 30.5 that the ions add to the mean permittivity, 5.86 comes from the vibration at 107 cm⁻¹ (kinetic energy 60% La and 38% O), 5.85 from that at 151 cm⁻¹ (55% O and 42% La) and 4.67 from that at 157 cm⁻¹ (50% O and 47% La). The lowest vibration that adds 0.1 or more is at 100 cm⁻¹ (50% La and 49% O), and adds 4.58. The polar vibrations' mean frequency, weighted by what each adds and taken over inverse squares, is 138 cm⁻¹.", "The lowest optical vibration's kinetic energy is 56% O and 44% La, and the highest one's 100% O.", "The lowest vibration at Γ, at 24 cm⁻¹, is too near zero to tell whether the crystal would distort.", "The structure's symmetry forbids piezoelectricity.", "For comparison, the crystal was relaxed again and calculated wholly in PBEsol, with a U of 6.2 eV on Ni. Its volume there is 2.2% smaller. Its gap on the k-mesh is then 1.87 eV. That gives a mean electronic permittivity of 5.61 and no firm static one, with the lowest vibration at 37i cm⁻¹. That relaxation, and any run in PBEsol with phonons or Berry phases, count in this record's times, but not in its values."]}, "run_times": {"this_property": ["r²SCAN+U finite-difference Γ-point phonons with their ground state (28 atoms, 45 k-points, spin-polarised): 5.6 min on 16 vCPUs (AMD EPYC).", "r²SCAN+U single point with Berry-phase polarisation, 27 runs (28 atoms, 80 k-points, spin-polarised): 38 s to 2.9 min each on 16 vCPUs (Intel Xeon), summing to 44 min.", "HSE06 single point (28 atoms, 12 k-points, spin-polarised): 4.5 min on 16 vCPUs (Intel Xeon).", "HSE06 DFPT permittivity and Born charges with their ground state (28 atoms, 12 k-points, further k-points of its own for the field's response, spin-polarised): 7.0 min on 32 vCPUs (Intel Xeon).", "PBEsol+U single point, 2 runs (28 atoms, 36 k-points, spin-polarised): 22 to 31 s each on 4 vCPUs.", "PBEsol+U single point (28 atoms, 120 k-points, spin-polarised): 22 s on 16 vCPUs (AMD EPYC).", "PBEsol+U search for the lowest filling of the orbitals (28 atoms, 12 k-points, spin-polarised, light settings): 46 s on 4 vCPUs (AMD EPYC).", "PBEsol+U relaxation (28 atoms, 36 k-points, spin-polarised, 6 steps): 19 s on 16 vCPUs (AMD EPYC).", "PBEsol+U single point with band energies, 2 runs (28 atoms, 120 k-points, spin-polarised): 22 s (bands at 20 k-points) and 34 s (bands at 48 k-points) on 16 vCPUs (AMD EPYC).", "PBEsol+U DFPT Γ-point phonons, permittivity and Born charges with their ground state (28 atoms, 45 k-points, further k-points of its own for the field's response, spin-polarised): 4.1 min on 16 vCPUs (Intel Xeon).", "Together these used 20 vCPU-hours."]}}